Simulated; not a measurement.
{"formula": "LiBaAs", "space_group": "P-6m2", "property": "point defect", "of": {"defect": "interstitial H"}, "method": {"name": "HSE06 supercell at one k-point, with the atoms held where r²SCAN+rVV10 left them after a search in PBEsol, and corrected for its size", "program": "VASP 6.6.1, with our DFT code for the band gap and the permittivities, and pydefect 0.10.1 for the correction", "known_error": "Hydrogen's levels were 0.09 eV from measured ones on average in eight semiconductors."}, "notes": ["Charges from +1 to −1 were calculated, in a supercell of 48 atoms whose images lie 11.9 Å apart. There, at one mean-value k-point, away from Γ, VASP relaxed ten defect structures with PBEsol, and then, with r²SCAN+rVV10, the best at each charge that the defect held. A relaxation stops, often at its first step in the second functional, once it is predicted to gain under 4 meV more in the first or 8 meV in the second, and that gain is counted. One that runs out of steps may have up to 50 meV left. The size correction (after Kumagai and Oba) uses a static permittivity of 14 to 31 by axis.", "Only its likeliest places were calculated, so a lower one may have been missed. Only the nearest neighbours are listed, so longer bonds may be left out.", "The remaining notes are on the crystal's structure and ground state.", "A real form can lie above another if it is made at high pressure or temperature. DFT can also misrank two forms, as r²SCAN puts rutile above anatase, and hcp Co above bcc."], "caution": "The crystal's structure or ground state is in some doubt; see the notes after the results.", "structure": {"cell": {"a": 4.506, "c": 4.571}, "sites": [["Li", "1a", 0, 0, 0], ["Ba", "1d", "1/3", "2/3", 0.5], ["As", "1e", "2/3", "1/3", 0]], "relaxed_in": "r²SCAN+rVV10", "starting_structure": "a calculated one from the Materials Project"}, "values": {"host_band_gap_eV": 1.22, "stable_charges": [1, -1], "transition_levels": [{"charges": "+1/-1", "above_valence_band_eV": 0.26, "below_conduction_band_eV": 0.97}]}, "ground_state": {"method": "r²SCAN+rVV10", "program": "our DFT code", "energy_above_hull_meV_per_atom": 44, "magnetic_order": "none"}, "notes_on_the_results": {"notes": ["VASP then ran HSE06 on three of the defect's structures and on the perfect cell, with the atoms held. Those are the states that were stable in r²SCAN or might become so, and the hybrid hasn't tested any other charge. The valence-band top is the perfect cell's highest level, moved by r²SCAN's step from its k-point to the true top, and the gap of 1.2 eV is HSE06's by our DFT code.", "As the Fermi level rises through the gap, the defect's charge goes from +1 to −1. (+1/−1) lies 0.26 eV above the valence-band top and 0.97 eV below the conduction-band bottom. It takes more than one electron at once (negative U), and there the charge 0 lies 0.25 eV higher by a hydrogen-like estimate.", "Counting from the valence-band top, the study from r²SCAN+rVV10's energies, in the same gap, has (+1/−1) at 0.21 eV.", "At a charge of +1, it has 1 As at 1.58 Å. At a charge of −1, it has 2 Li at 1.96 Å and 3 Ba at 2.56 Å.", "The remaining notes are on the crystal's structure and ground state.", "The crystal lies 44 meV per atom above another structure of this formula, one built by analogy with a form of LiBaP, in space group P6_3/mmc.", "At its size, the gap in r²SCAN+rVV10 is typically 20 to 40% too narrow, by our tests, and can be under half the real one."]}, "run_times": {"this_property": ["Our DFT code, r²SCAN single point, 2 runs (3 atoms): 7 s (5×5×5 k-mesh) and 7 s (8×8×8 k-mesh) on 4 vCPUs (AMD EPYC).", "Our DFT code, r²SCAN single point with band energies, 2 runs (3 atoms, 7×7×7 k-mesh): 7 s (bands at 3 k-points) and 11 s (bands at 133 k-points) on 4 vCPUs (AMD EPYC).", "Our DFT code, HSE06 single point with band energies (3 atoms, 6×6×6 k-mesh, bands at 1 k-point): 21 s on 16 vCPUs (AMD EPYC).", "Our DFT code, r²SCAN single point with band energies (3 atoms, 7×7×7 k-mesh, bands at 4 k-points): 8 s on 4 vCPUs (Intel Xeon).", "Our DFT code, r²SCAN DFPT Γ-point phonons, permittivity and Born charges with their ground state (3 atoms, 7×7×7 k-mesh, further k-points of its own for the field's response): 59 s on 4 vCPUs (Intel Xeon).", "pydefect, finite-size charge corrections, 13 runs: 2 to 3 s each on 4 vCPUs (AMD EPYC), summing to 31 s.", "Its runs, timed or not, include those on the perfect crystal, and the semilocal search for the defect's structures."]}}